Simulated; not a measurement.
{"formula": "RbLuCuSe3", "space_group": "Cmcm", "property": "orbital make-up of the electronic states", "method": {"name": "r²SCAN+rVV10, with Löwdin's projections of the states", "program": "our DFT code", "known_error": "In our tests on 61 crystals, our DFT code and VASP agreed within 0.05 eV on a centre and 1 point on a share nine times in ten, but another choice of orbitals often changes a share by 10 to 60% of itself, and typically moves a centre by 0.1 eV, or by 0.3 for an early metal's d and 0.7 for a metal's p."}, "notes": ["Our DFT code projects the states on free atoms' orbitals, made orthogonal by Löwdin's method, and our own script averages over energy, so counts and shares are approximate.", "A shell's centre is the mean energy of the middle 80% of its filled states, over all its element's atoms, and its marks are the means around their 10% and 90% points. Its count includes its share of the bonds, so a formally empty shell has one too.", "Energies are from the Fermi level, and states are counted down to −12 eV, or −17 for Rb 4p, Lu 5d and Se 4p. A shell may have gaps between its marks, so its centre is a mean and needn't be a level. Weight in a distant band can pull a mark far out, and the centre too.", "Densities of states are of both spins, and are converged to about 5%, except beside narrow peaks and in dips. Those at the Fermi level are averaged over about 0.1 eV, so beside a steep edge they take in its tail.", "The empty d shell of Rb isn't projected on, though those of Ca, Sr and Ba are. So the other atoms' figures take in part of that weight, and can read up to about a fifth higher than they would beside one of those three.", "The rest of the states lies in shells that aren't named, such as most elements' outer s, or in no orbital, as between the atoms. Most metals' empty p shells aren't projected on, so their neighbours' counts and shares take in part of that weight.", "The d shell of Lu is wide enough to take in part of the neighbours' states, so its weight in the filled states and at the Fermi level can be too high.", "r²SCAN puts Lu's filled 4f levels too high, so their centre is too shallow.", "These states are calculated without spin–orbit coupling, which would split Lu 4f, Rb 4p and Se 4p."], "values": {"filled_shells": {"Rb 4p": {"electrons_per_atom": 6.0, "centre_eV": -10.46, "lower_mark_eV": -10.7, "upper_mark_eV": -10.4}, "Lu 5d": {"electrons_per_atom": 2.1, "centre_eV": null, "lower_mark_eV": null, "upper_mark_eV": -0.8}, "Lu 4f": {"electrons_per_atom": 14.0, "centre_eV": -4.11, "lower_mark_eV": -4.2, "upper_mark_eV": -4.0}, "Cu 3d": {"electrons_per_atom": 9.6, "centre_eV": -2.17, "lower_mark_eV": -3.2, "upper_mark_eV": -0.6}, "Se 4p": {"electrons_per_atom": 4.8, "centre_eV": -2.12, "lower_mark_eV": -4.0, "upper_mark_eV": -0.3}}, "states_at_the_fermi_level_per_eV_per_atom": 0.72, "mean_states_per_eV_per_atom_in_ranges_from_the_fermi_level": {"−1.5 to 0 eV": 0.96, "−0.3 to 0 eV": 1.16, "0 to 0.3 eV": 0.4, "0 to 1.5 eV": 0.11}, "shares_at_the_fermi_level_percent": {"Se 4p": 69, "Cu 3d": 25, "Lu 5d": 3, "the rest": 3}, "states_at_the_fermi_level_per_eV_per_atom_of_its_element": {"Lu 5d": 0.13, "Lu 4f": 0.02, "Cu 3d": 1.06, "Se 4p": 0.99}}, "structure": {"cell": {"a": 3.929, "b": 15.126, "c": 10.499}, "sites": [["Rb", "4c", 0, 0.2565, 0.25], ["Lu", "4a", 0, 0, 0], ["Cu", "4c", 0, 0.5369, 0.25], ["Se", "4c", 0, 0.9406, 0.25], ["Se", "8f", 0, 0.3762, 0.5586]], "relaxed_in": "r²SCAN+rVV10", "starting_structure": "a calculated one from the Open Quantum Materials Database"}, "ground_state": {"method": "r²SCAN+rVV10", "program": "our DFT code", "energy_above_hull_meV_per_atom": 30, "magnetic_order": "none"}, "notes_on_the_results": {"notes": ["Part of Lu 5d lies far down, among the s bands, which pull its lower mark down to −12.2 eV, and can pull its centre too, which comes out at −3.49 eV, so neither is given as a value.", "Within 1.5 eV of the Fermi level the density of states, per eV and atom and averaged over about 0.1 eV, is highest (1.23) at −0.15 eV. It stays above half of that from −2.03 to +0.03 eV, which reaches beyond those 1.5 eV. Within 1.5 eV of the Fermi level it is lowest (0.000) at the upper end of that range."]}, "run_times": {"this_property": ["Our DFT code, r²SCAN+rVV10 single point with density of states (12 atoms, 324 k-points, 2,023-point k-mesh for the density of states): 2.6 min on 16 vCPUs (Intel Xeon)."]}}